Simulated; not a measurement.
{"formula": "LaCu4As3", "space_group": "P4/mmm", "property": "Bader charges", "method": {"name": "r²SCAN, with Bader's analysis of the density", "program": "our DFT code", "known_error": "In our tests on over 100 crystals, our DFT code's and VASP's mean charges of an element differed by 0.01 e in the median, and by about 0.3 e at most, in perchlorates, where our DFT code's match a calculation with all the electrons."}, "notes": ["Sites are numbered by element in the order of the structure's list, and are given only where an element's atoms differ by 0.05 e or more.", "A Bader charge is not an oxidation state: in a salt it's usually smaller, and in an alloy it also counts how the atoms share the space.", "Our own script averages the atoms' charges, and gives any maximum of the density on a bond between two like atoms of a non-metal or metalloid to those atoms.", "Electrons between the atoms, as in an electride, count as an atom's unless the density has a maximum there."], "structure": {"cell": {"a": 4.004, "c": 8.695}, "sites": [["La", "1a", 0, 0, 0], ["Cu", "4i", 0, 0.5, 0.3353], ["As", "1b", 0, 0, 0.5], ["As", "2h", 0.5, 0.5, 0.1768]], "relaxed_in": "r²SCAN", "starting_structure": "a calculated one from the Alexandria database"}, "values": {"mean_charges_e": {"La": 1.6, "Cu": 0.21, "As": -0.81}, "charges_of_unlike_sites_e": {"As1": -0.54, "As2": -0.95}, "mean_basin_volumes_Å3": {"La": 22.1, "Cu": 13.3, "As": 21.4}}, "ground_state": {"method": "r²SCAN", "program": "our DFT code", "energy_above_hull_meV_per_atom": 42, "magnetic_order": "none"}, "run_times": {"this_property": ["Our DFT code, r²SCAN single point with Bader charges (8 atoms, 648 k-points): 25 s on 4 vCPUs (AMD EPYC)."]}}